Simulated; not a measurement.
{"formula": "Sc8Cu2Ag", "space_group": "C2/m", "property": "Bader charges", "method": {"name": "r²SCAN, with Bader's analysis of the density", "program": "our DFT code", "known_error": "In our tests on over 100 crystals, our DFT code's and VASP's mean charges of an element differed by 0.01 e in the median, and by about 0.3 e at most, in perchlorates, where our DFT code's match a calculation with all the electrons."}, "notes": ["A Bader charge is not an oxidation state: in a salt it's usually smaller, and in an alloy it also counts how the atoms share the space.", "Our own script averages the atoms' charges, and gives any maximum of the density on a bond between two like atoms of a non-metal or metalloid to those atoms.", "Electrons between the atoms, as in an electride, count as an atom's unless the density has a maximum there."], "caution": "Some of these results are doubtful; see the notes after them.", "structure": {"cell": {"a": 17.602, "b": 3.297, "c": 8.253, "beta": 102.67}, "sites": [["Sc", "4i", 0.1202, 0, 0.4795], ["Sc", "4i", 0.1941, 0, 0.8548], ["Sc", "4i", 0.3686, 0, 0.8488], ["Sc", "4i", 0.4667, 0, 0.2749], ["Cu", "4i", 0.2549, 0, 0.3745], ["Ag", "2a", 0, 0, 0]], "relaxed_in": "r²SCAN", "starting_structure": "a calculated one from the Alexandria database"}, "values": {"mean_charges_e": {"Sc": null, "Cu": -1.65, "Ag": -2.17}, "mean_basin_volumes_Å3": {"Sc": 17.8, "Cu": 25.2, "Ag": 33.2}, "electrons_outside_the_atoms_per_formula_unit": null}, "ground_state": {"method": "r²SCAN", "program": "our DFT code", "energy_above_hull_meV_per_atom": 96, "magnetic_order": "antiferromagnetic", "kind_of_order_is_decided_in_this_method": false}, "notes_on_the_results": {"notes": ["The density has maxima away from the nuclei, whose 0.98 electrons per formula unit belong to no atom.", "Some are so faint that a small change of the density could remove them. Sc has +0.81 e with them and about +0.68 without, so its charge is not settled.", "The basins leave out 3% of the cell, where the density is under 0.001 electrons per bohr³ or belongs to no atom.", "The remaining notes are on the crystal's structure and ground state.", "The magnetic order is undecided, since the lowest states are too close to rank with confidence. DFT often gives a metal weak moments that the real one lacks, so this one's may not be real."]}, "run_times": {"this_property": ["Our DFT code, r²SCAN single point with Bader charges (11 atoms, 400 k-points, spin-polarised): 3.8 min on 16 vCPUs (AMD EPYC)."]}}